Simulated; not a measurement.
{"formula": "AgCo2F6", "space_group": "P-1", "property": "altermagnetism and spin splitting", "method": {"name": "r²SCAN+U (U = 2.3 eV on Co)", "program": "dft", "known_error": "Its classing of a given order agreed with a second analysis for all 137 antiferromagnets in our tests, so it is as sure as the calculated order and structure."}, "notes": ["In the calculated order, spins are parallel out to 3.09 Å, and opposed in all of the Co–Co pairs at 3.11 Å and in none of the Ag–Co pairs at 3.77 Å. The real crystal's pattern can be another.", "The remaining notes are on the crystal's structure and ground state.", "r²SCAN+U can choose the wrong magnetic order, or give one to a crystal that really has none."], "caution": "The crystal's structure or ground state is in some doubt; see the notes after the results.", "values": {"is_altermagnet": false, "largest_spin_moment_within_a_sphere_μB": 2.66}, "structure": {"cell": {"a": 4.713, "b": 5.225, "c": 5.282, "alpha": 117.65, "beta": 92.86, "gamma": 90.95}, "sites": [["Ag", "1a", 0, 0, 0], ["Co", "2i", 0.4985, 0.6647, 0.3298], ["F", "2i", 0.2708, 0.9916, 0.3416], ["F", "2i", 0.275, 0.3387, 0.9862], ["F", "2i", 0.2795, 0.6357, 0.6308]], "relaxed_in": "r²SCAN+U (U = 2.3 eV on Co)", "starting_structure": "a calculated one from the Alexandria database"}, "ground_state": {"method": "r²SCAN+U", "program": "dft", "energy_above_hull_meV_per_atom": 38, "magnetic_order": "antiferromagnetic"}, "notes_on_the_results": {"notes": ["It isn't an altermagnet, since a translation takes one spin's atoms to the other's, which makes the two spins' bands the same at every k-point. None of the orders that were searched is one.", "The remaining notes are on the crystal's structure and ground state.", "The crystal's relaxation began in space group P-31m with 9 atoms in the primitive cell, and didn't keep that symmetry.", "The crystal has moments on Ag, which has no U, and in our tests on such compounds so narrow a gap in r²SCAN+U was typically a seventh of HSE06's."]}}